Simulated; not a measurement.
{"title": "Br₂ breaking the last Si–Si back bond of (*Si)SiBr₃, on Si(100)-(2×1), with one H on each dimer atom (after 2 HBr)", "sort": "cleavage of the last back bond", "process": "chemical etching, by neutral molecules or atoms in a vacuum, with no ions, light or solvent", "equation": "(*Si)SiBr₃ + Br₂(g) → *SiBr + SiBr₄(g)", "notation": "A star marks an atom that is bound to the rest of the solid, a dot a dangling bond, and (g) one molecule or atom in the gas.", "surface": "Si(100)-(2×1), with one H on each dimer atom. On the reacting Si atom, Br took the place of H. The surface had already been through (*Si)₂(*SiH)SiBr + HBr(g) → (*Si)₂SiBr₂ + *SiH₂. Then came (*Si)₂SiBr₂ + HBr(g) → (*Si)SiBr₃ + *SiH. Each earlier step gave the lowest such product that a search found, whatever its barrier.", "molecules": ["Br₂, bromine"], "series": [{"series": "A molecule breaks one of a surface atom's bonds (the proton's relay: none; the surface: Si(100)-(2×1), with one H on each dimer atom; the site: 1; the bond: to *Si (a back bond); the atom's end groups: Br₃; the atom's bonds to the solid: 1; the earlier steps: 2 × HBr)", "what_changes": "the etchant", "here": "Br₂"}, {"series": "A molecule breaks one of a surface atom's bonds (the etchant: Br₂; the proton's relay: none; the atom's end groups: Br₃; the atom's bonds to the solid: 1; the earlier steps: 2 × HBr; the kind of bond: one to the solid)", "what_changes": "the surface and its site", "here": "Si(100)-(2×1), with one H on each dimer atom; site 1; (*Si)SiBr₃; bond to *Si (a back bond)"}, {"series": "A molecule breaks one of a surface atom's bonds (the etchant: Br₂; the proton's relay: none; the surface: Si(100)-(2×1), with one H on each dimer atom; the site: 1; the atom's end groups at first: Br; the kind of bond: one to the solid; the earlier steps' gas: HBr)", "what_changes": "the number of earlier steps on that atom, and where an atom has unlike bonds the one that breaks", "here": "2, (*Si)SiBr₃, bond to *Si (a back bond)"}, {"series": "A molecule breaks one of a surface atom's bonds (the etchant: X₂; the proton's relay: none; the surface: Si(100)-(2×1), with one H on each dimer atom; the site: 1; the bond: to *Si (a back bond); the atom's end groups: X₃; the atom's bonds to the solid: 1; the earlier steps: 2 × HX)", "what_changes": "the halogen X", "here": "Br"}], "method": {"slab": "The slab was cut from the bulk crystal, with 7 atomic layers and an H-capped back. The lowest 2 layers and their H are held. For this record DFT relaxed all but the 32 held atoms of the slab's 84 (Si₅₆H₂₅Br₃), in a periodic cell of 10.87 by 10.87 Å at 90° (1.18 nm²) that is 27.5 Å high. The cell's sides and the held atoms' places were set beforehand, with our DFT code, another plane-wave PAW code.", "dft": "Plane-wave PAW DFT in VASP 6.6.1, with a cutoff of 500 eV, a 2×2 mesh of k-points shifted from Γ by 0.5 and 0.5 of a step, Gaussian smearing of 0.01 eV and a dipole correction. Each gas is one molecule in a box, at the same cutoff. The PAW datasets are VASP's Br_GW, H_GW and Si, whose projectors are applied in real space on slabs. Structures were converged on r²SCAN+rVV10's own forces, to 0.03 eV/Å unless a doubt says otherwise, by our optimiser, in which a learned potential only chooses the next point. Each energy is then a single point from a fresh start, with its total moment held at a whole number. Where a closed shell on a slab had orbitals that polarise easily, or a narrow gap, a start with opposed moments was tried too, and a triplet if that won, if the gap was narrow or, in r²SCAN+rVV10, if one atom had filled and empty levels close together. A molecule with a small gap was tried at other total moments. Other methods began from r²SCAN+rVV10's moments, and on a slab kept an open shell's total. The lowest state is given, and that search can miss a lower one. The values in HSE06-D3(BJ), rev-vdW-DF2 and RPBE are such single points on r²SCAN+rVV10's structures, and not those methods' own minima or saddles. RPBE has no dispersion term, so can put a state that dispersion binds, as it does a large adsorbed molecule, far too high. Short launches in RPBE start each run, seed its spins, and print the charges of r²SCAN+rVV10's orbitals, which they then hold still. Their energies and forces, of which VASP can warn, aren't used. HSE06's exact exchange is on VASP's coarser grid (PRECFOCK = Fast), which by an estimate puts about 1% of such cases off by 0.02 to 0.05 eV, or over 10% of a small value.", "search": "Paths were searched with the potential PET-MAD (PET-MAD-S 1.6, learned from r²SCAN without spin), with D3(BJ) added. From 1 choice of reacting atoms it relaxed 105 poses with the bonds half made, tried to climb from 11 of them to saddles, and drove the bonds from 10 other starts, and found 3 paths, repeats included. 4 of the lowest paths were then tried in DFT. A path, or another reaction altogether, may exist. Beside those counts, a second search from 33 new starts, with another learned potential, offered DFT two further paths. Paths that begin after some other reaction were refused. That was so for 7 of the first search's tries, so another reaction may come first. The lowest product was also sought by a second search, from new starts. A further try sought open lines along which to lead the etchant to the bond, but none looked promising in PET-MAD, so DFT followed none.", "zero_point_terms": "They are harmonic, from the vibrations of 11 atoms at and around the reacting bonds, with all the others held. DFT's are from central differences of 0.03 Å, which soften the turning of an X–H, so that a free H₂'s or HF's reads up to about 200i cm⁻¹. "}, "known_errors": ["Where 17 saddles from the same search were set against experiments, mostly for small molecules on silicon and metals, r²SCAN+rVV10's energy from the gas was off by 0.38 eV on average (70% of their mean size), and too low in 16. Against seven measured activation energies of eliminations from silanes, halodisilanes and germanes in the gas, r²SCAN+rVV10 with zero-point terms was off by 0.18 eV on average (8%), and missed our mark on the changes between like reactions (0.28 eV off, or about 100% of their mean size). On those molecules ωB97M-V (7%) and CCSD(T) (5%) met our marks. The highest step of one atom's removal didn't predict the measured activation energies of eight whole etches of Si and SiO₂, and missed our mark. Three of those, all by halogens or their atoms, had a stage for which no path to a stable product was found, and the other five were off by 0.8 eV on average (about 80%). These checks, and any counts of repeated searches, are from calculations in our DFT code, another code. The quickest 26 of 28 steps that were searched afresh in both codes had the same sort of outcome, though in one a search found only a part of the path. Their r²SCAN+rVV10 barriers and other energies differed by a mean 0.018 eV (under 2%), and by at most 0.05 eV but for two reaction energies (0.13 and 0.28 eV), whose searches probably found different products. The other 2 weren't compared.", "In a random 44 steps with a whole barrier, a harder search from another seed moved that by a mean 0.04 eV (3%), and lowered no highest saddle by over 0.05 eV, but in two it found only a barrier 0.3 or 0.5 eV (5 or 48%) higher. Of eight with a partial or stray path, it lowered one by 1.05 eV (75% of those barriers' mean). Of 11 with no barrier, it gave a saddle in one. ", "Energies are electronic ones, extrapolated to no smearing, with no zero-point, thermal or entropy terms and no spin–orbit coupling. They hold for this slab and coverage, and the slab's size wasn't varied for this case.", "A surface that earlier steps prepared may not be in its lowest form. ", "The earlier steps leave the group in a pit, where its neighbours' new atoms can press on it, and its leaving relieves that strain. "], "doubts": ["In this step both of the molecule's halves form new bonds. A step in which one atom is taken and the rest escapes as a radical wasn't searched, and may be easier.", "This is the flat monohydride, whereas a wafer that was last cleaned in HF is rougher and richer in H."], "reacting_bonds": {"mechanism_searched": "The reacting Si atom gains Br, and the Si atom from which it parts gains Br.", "where_the_product's_search_began": "directly", "bonds_to_form": ["Si49–Br85", "Si48–Br86"], "bonds_to_break": ["Br85–Br86", "Si49–Si48"]}, "outcome": "No path for this step was found, so the barrier is unknown. The search ended thus: “The search hadn't ended after 540 DFT calculations.” The product is the lowest that a separate search with the potential found, relaxed by DFT.", "values": [{"quantity": "barrier", "definition": "No path was found.", "eV": null}, {"quantity": "adsorption energy", "definition": "The energy of the adsorbed complex less that of the reactants apart. It's negative where the gas binds, before it reacts. Only places near the reacting sites were searched.", "eV": {"r²SCAN+rVV10": -0.35, "HSE06-D3(BJ)": -0.4, "rev-vdW-DF2": -0.38, "RPBE": 0.12}, "agreement": "The slab's 3 methods with dispersion agree on the sign, and span 0.05 eV, or 14% of r²SCAN+rVV10's value. RPBE, without dispersion, has the opposite sign to r²SCAN+rVV10.", "zero_point_term_to_add_eV": {"r²SCAN+rVV10": 0.01}}, {"quantity": "reaction energy", "definition": "The energy of the products apart less that of the reactants apart. It's negative where the step releases energy.", "eV": {"r²SCAN+rVV10": -2.5, "HSE06-D3(BJ)": -2.17, "rev-vdW-DF2": -2.17, "RPBE": -2.96}, "agreement": "The slab's 3 methods with dispersion agree on the sign, and span 0.33 eV, or 13% of r²SCAN+rVV10's value. RPBE, without dispersion, has the same sign as r²SCAN+rVV10.", "zero_point_term_to_add_eV": {"r²SCAN+rVV10": 0.02}}], "states": {"about": "All of these are r²SCAN+rVV10's, unless a key names another method. An atom's number is its place in the cell, and a bonded neighbour is any atom within about 1.3 times the sum of the covalent radii, which at a saddle can be a mere contact. Energies count from the surface before the step, with any arriving gas far away. Stiff vibrations are the harmonic ones above 1300 cm⁻¹, of the atoms around the reacting bonds alone. A slab's gap and edges are those of the whole thin slab at its k-points, surface states and underside included, so they aren't the material's own. Those points omit Γ, so they can overstate even the slab's gap, and serve only to compare states. Where a molecule has no bound empty level, its LUMO is a state of its box. The dipole is the whole cell's, and is positive where its positive end is on top. Bader's charges are left out where their basins were doubtful, and on a slab with covalent bonds between like atoms, where their signs can mislead. Hirshfeld's are on another scale, and are usually several times smaller. ", "in_order": [{"state": "the surface before the step", "is": "a minimum", "lengths_Å": {"Si49–Si48": 2.42}, "stiff_vibrations_per_cm": [2206], "bonded_neighbours_Å": {"Si48": "Si56 2.37, Si33 2.41, Si36 2.41, Si49 2.42", "Si49": "Br80 2.23, Br83 2.23, Br81 2.24, Si48 2.42"}, "hirshfeld_charges_e": {"Si48": 0.02, "Si49": 0.23}, "gap_eV": {"r²SCAN+rVV10": 1.8, "HSE06-D3(BJ)": 2.24}, "band_edges_from_the_vacuum_eV": {"r²SCAN+rVV10": {"highest_filled": -5.54, "lowest_empty": -3.74}, "HSE06-D3(BJ)": {"highest_filled": -5.8, "lowest_empty": -3.57}}, "dipole_e_Å": -0.14}, {"state": "the arriving gas", "is": "a molecule of Br₂", "lengths_Å": {"Br85–Br86": 2.29}, "bonded_neighbours_Å": {"Br85": "Br86 2.29", "Br86": "Br85 2.29"}, "hirshfeld_charges_e": {"Br85": 0.0, "Br86": 0.0}, "homo_lumo_gap_eV": {"r²SCAN+rVV10": 2.64, "HSE06-D3(BJ)": 3.7}}, {"state": "the adsorbed complex", "is": "a minimum off the path, the lowest that was found with the gas whole, which may lie at another site", "energy_eV": -0.35, "lengths_Å": {"Br85–Br86": 2.31, "Br86–Br83": 3.15, "Br86–Br81": 3.8}, "stiff_vibrations_per_cm": [2206], "bonded_neighbours_Å": {"Br81": "Si49 2.23", "Br83": "Si49 2.26", "Br85": "Br86 2.31", "Br86": "Br85 2.31"}, "hirshfeld_charges_e": {"Br81": -0.03, "Br83": -0.01, "Br85": -0.01, "Br86": 0.02}, "gap_eV": {"r²SCAN+rVV10": 1.31, "HSE06-D3(BJ)": 2.01}, "dipole_e_Å": -0.23}, {"state": "the surface after the step", "is": "a minimum", "lengths_Å": {"Si48–Br86": 2.29}, "stiff_vibrations_per_cm": [2179], "bonded_neighbours_Å": {"Si48": "Br86 2.29, Si56 2.34, Si33 2.36, Si36 2.40", "Br86": "Si48 2.29"}, "hirshfeld_charges_e": {"Si48": 0.09, "Br86": -0.04}, "gap_eV": {"r²SCAN+rVV10": 1.86, "HSE06-D3(BJ)": 2.29}, "band_edges_from_the_vacuum_eV": {"r²SCAN+rVV10": {"highest_filled": -5.41, "lowest_empty": -3.56}, "HSE06-D3(BJ)": {"highest_filled": -5.66, "lowest_empty": -3.37}}, "dipole_e_Å": -0.05}, {"state": "the leaving gas", "is": "a molecule of SiBr₄", "lengths_Å": {"Si49–Br85": 2.19}, "bonded_neighbours_Å": {"Si49": "Br80 2.19, Br85 2.19, Br81 2.19, Br83 2.19", "Br85": "Si49 2.19"}, "hirshfeld_charges_e": {"Si49": 0.27, "Br85": -0.07}, "homo_lumo_gap_eV": {"r²SCAN+rVV10": 5.37, "HSE06-D3(BJ)": 6.1}}]}, "structures": {"about": "Positions in Å of the reacting groups and the atoms that hold them, with the vacuum along +z. The minima and saddles are r²SCAN+rVV10's. The slab is periodic in its plane, so two bonded atoms may be printed a cell apart.", "the surface before the step": "Si33 -0.03 5.43 12.55; Si36 2.75 2.81 12.41; Si48 1.30 3.98 13.94; Si49 1.64 4.85 16.16; Si56 0.40 2.02 14.93; Br80 -0.45 5.13 16.88; Br81 2.52 3.35 17.56; Br83 2.59 6.79 16.72", "the surface after the step": "Si33 -0.07 5.42 12.44; Si36 2.76 2.84 12.40; Si48 1.17 3.96 13.81; Si56 0.40 2.06 14.94; Br86 1.50 5.19 15.72"}, "run_times": ["r²SCAN+rVV10 relaxation in VASP, with the learned potential PET-MAD choosing the steps (80 atoms): 707 s on 16 vCPUs (AMD EPYC).", "r²SCAN+rVV10 single point in VASP, after a rough start in RPBE, 20 runs (80 to 86 atoms): 276 to 3,088 s each on 32 vCPUs (AMD EPYC, Intel Xeon).", "search for the lowest product with the learned potential PET-MAD and D3(BJ), 3 runs (82 to 86 atoms): 176 to 323 s each on 16 vCPUs (AMD EPYC).", "r²SCAN+rVV10 relaxation in VASP, with the learned potential PET-MAD choosing the steps, 16 runs (80 to 86 atoms): 250 to 1,472 s each on 32 vCPUs (AMD EPYC, Intel Xeon).", "r²SCAN+rVV10 relaxation of a molecule in VASP, with the learned potential PET-MAD choosing the steps, 4 runs (2 to 5 atoms): 61 to 286 s each on 8 vCPUs (AMD EPYC, Intel Xeon).", "r²SCAN+rVV10 single point of a molecule in VASP, after a rough start in RPBE, 4 runs (2 to 5 atoms): 95 to 199 s each on 8 vCPUs (AMD EPYC).", "relaxations with the learned potential PET-MAD and D3(BJ) (84 atoms): 214 s on 8 vCPUs (AMD EPYC).", "search for the step's paths with the learned potential PET-MAD and D3(BJ), 2 runs (86 atoms): 2,157 to 2,820 s each on 16 vCPUs (AMD EPYC).", "starts for a second search with the learned potential PET-MAD and D3(BJ), 2 runs (86 atoms): 219 to 253 s each on 8 vCPUs (AMD EPYC, Intel Xeon).", "searches for saddles and their ends with a learned potential, and not DFT, 2 runs (86 atoms): 42 to 289 s each on one shared H100.", "single points on a second search's paths with the learned potential PET-MAD and D3(BJ) (86 atoms): 80 s on 4 vCPUs (Intel Xeon).", "r²SCAN+rVV10 search for saddles and their ends in VASP, with the learned potential PET-MAD choosing the steps, 2 runs (86 atoms): 9,218 to 66,346 s each on 32 vCPUs (AMD EPYC, Intel Xeon).", "first guesses at the step's saddles with the learned potential PET-MAD and D3(BJ) (86 atoms): 356 s on 16 vCPUs (AMD EPYC).", "relaxations with a learned potential, and not DFT (81 atoms): 20 s on one shared H100.", "checks of the proposed structures with the learned potential PET-MAD and D3(BJ) (86 atoms): 43 s on 8 vCPUs (AMD EPYC).", "rev-vdW-DF2 single point of a molecule in VASP, after a rough start in RPBE, 2 runs (2 to 5 atoms): 33 to 129 s each on 8 vCPUs (AMD EPYC, Intel Xeon).", "RPBE single point of a molecule in VASP, after a rough start in RPBE, 2 runs (2 to 5 atoms): 24 to 41 s each on 8 vCPUs (AMD EPYC).", "HSE06-D3(BJ) single point of a molecule in VASP, after a rough start in RPBE, 2 runs (2 to 5 atoms): 38 to 54 s each on 8 vCPUs (AMD EPYC, Intel Xeon).", "rev-vdW-DF2 single point in VASP, after a rough start in RPBE, 6 runs (81 to 86 atoms): 303 to 2,233 s each on 16 vCPUs (AMD EPYC).", "RPBE single point in VASP, after a rough start in RPBE, 6 runs (81 to 86 atoms): 151 to 724 s each on 16 vCPUs (AMD EPYC).", "HSE06-D3(BJ) single point in VASP, after a rough start in RPBE, 6 runs (81 to 86 atoms): 521 to 14,480 s each on 32 vCPUs (AMD EPYC).", "r²SCAN+rVV10 force constants by finite differences in VASP, 6 runs (81 to 86 atoms): 2,964 to 8,205 s each on 32 vCPUs (AMD EPYC, Intel Xeon).", "r²SCAN+rVV10 force constants by finite differences in VASP, 2 runs (2 to 5 atoms): 281 to 731 s each on 8 vCPUs (AMD EPYC).", "search for open lines to the bond with the learned potential PET-MAD and D3(BJ) (86 atoms): 263 s on 16 vCPUs (Intel Xeon)."]}